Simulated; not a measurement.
{"formula": "Tl3Mn2SnCl9", "space_group": "P-3m1", "property": "magnetic ground state among collinear orders", "method": {"name": "r²SCAN+U+rVV10 (U = 1.7 eV on Mn)", "program": "dft", "known_error": "On oxides and halides with a U in our tests, it told rightly whether a magnet has a net moment or is an antiferromagnet in 158 of 184, missed measured ordered moments by 0.3 μB on average, and gave an order to 10 of 11 that really have none. Its competing phases and elements may have used any of our builds. Put on one zero, their energies agreed within 0.13 meV per atom in nine of ten, but about one magnetic run in fifty ended in another state."}, "notes": ["The moments are spins alone, and a site's is that within a sphere whose radius is about 0.4 of its atom's shortest bond.", "The values with spin–orbit coupling rest on a further run, with no atom moved and the spins started along c. All the others leave it out.", "In our tests on five chlorides and bromides, the gap in r²SCAN with a U was up to 1.5 eV too narrow.", "With spin–orbit coupling a gap in r²SCAN+U+rVV10 is usually too narrow, so it needn't be nearer the real one than the gap without."], "caution": "Some of these results are doubtful; see the notes after them.", "values": {"magnetic_order": "antiferromagnetic", "kind_of_order_is_decided_in_this_method": true, "net_moment_μB_per_formula_unit": 0.0, "site_moments_μB": {"Mn": [4.41, -4.41]}, "with_spin_orbit": {"sizes_of_spin_moments_μB": {"Mn": 4.41}}, "without_it_on_the_same_k_points": {"sizes_of_spin_moments_μB": {"Mn": 4.41}}, "list_of_orders": [{"order": "the ground state's order (spins opposed in all of the Mn–Mn pairs at 5.10 Å and all at 7.53 Å)", "energy_meV_per_magnetic_atom": -18.9}, {"order": "spins opposed in all of the Mn–Mn pairs at 5.10 Å and none at 7.53 Å", "energy_meV_per_magnetic_atom": -15.8}, {"order": "spins opposed in 2/3 of the Mn–Mn pairs at 5.10 Å and 1/3 at 7.53 Å", "energy_meV_per_magnetic_atom": -13.8}, {"order": "spins opposed in 2/3 of the Mn–Mn pairs at 5.10 Å and 2/3 at 7.53 Å", "energy_meV_per_magnetic_atom": -11.1}, {"order": "parallel spins", "energy_meV_per_magnetic_atom": 0}]}, "structure": {"cell": {"a": 7.182, "c": 9.24}, "sites": [["Tl", "1a", 0, 0, 0], ["Tl", "2d", "1/3", "2/3", 0.2843], ["Mn", "2d", "1/3", "2/3", 0.8406], ["Sn", "1b", 0, 0, 0.5], ["Cl", "3e", 0.5, 0, 0], ["Cl", "6i", 0.1695, 0.8305, 0.6915]], "relaxed_in": "r²SCAN+U+rVV10 (U = 1.7 eV on Mn)", "starting_structure": "a calculated one from the Alexandria database"}, "ground_state": {"method": "r²SCAN+U+rVV10", "program": "dft", "energy_above_hull_meV_per_atom": 52}, "notes_on_the_results": {"notes": ["By their coarse meshes of k-points, the list's energies can be several meV off.", "Spins are opposed in all of the Mn–Mn pairs at 5.09 Å and in none at 7.18 Å. The spins form alternating (001) layers, 3.0 to 6.3 Å apart. The pairs that Cl bridges at over 140° are Mn–Cl–Mn at 5.09 Å (180°), all opposed.", "This is the lowest state found from eight collinear starts. The list's distances and energies, per Mn, are from rougher runs with fewer k-points, on the structure relaxed from parallel spins. With the two compared states relaxed and with the full k-points, this state lies 19.6 meV per Mn below parallel spins. The list leaves out further states, from −8.8 up."]}}